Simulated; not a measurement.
{"formula": "V2MoRh", "space_group": "P4/mmm", "property": "relaxed structure and formation energy", "method": {"name": "r²SCAN", "program": "dft", "known_error": "On magnetic metals in our tests, it missed measured formation enthalpies by 0.08 eV per atom and volumes by 2% on average. Its competing phases and elements may have used any of our builds. Put on one zero, their energies agreed within 0.13 meV per atom in nine of ten, but about one magnetic run in fifty ended in another state."}, "notes": ["A learned potential took the relaxation's first steps, and DFT finished it. No distortion of lower symmetry was looked for, except any that an order of spins or orbitals brings, so the crystal may be unstable against one.", "The hull is built from a list of measured and predicted phases of these elements, in the same method. Most of those were relaxed by a learned potential and then loosely by DFT, which in a few left the potential's cell as it was.", "In our tests the cohesive energies of 22 transition metals missed by 0.4 eV per atom on average, and a compound carries its elements' errors in proportion.", "The states at the Fermi level are averaged over about 0.1 eV.", "The formation energy is relative to bcc V, bcc Mo and fcc Rh.", "Our list of phases has no other structure of this formula, so none was compared."], "caution": "Some of these results are doubtful; see the notes after them.", "values": {"formation_energy_eV_per_atom": -0.26, "energy_above_hull_meV_per_atom": 46, "cohesive_energy_eV_per_atom": 5.36, "band_gap_eV": 0.0, "states_at_fermi_level_per_eV_per_atom": 0.91, "unenhanced_sommerfeld_coefficient_mJ_per_K2_per_mol_of_atoms": 2.14, "density_g_per_cm3": 8.94, "volume_Å3_per_atom": 13.96, "magnetic_order": "ferrimagnetic", "kind_of_order_is_decided_in_this_method": false, "net_moment_μB_per_formula_unit": 0.78, "dimensions_of_bonding": 3, "is_polar": false, "nearest_neighbours_Å": {"V–Mo": 2.6, "V–Rh": 2.66}, "neighbours": {"V": "4 Mo at 2.60 Å, 4 Rh at 2.66 Å and 6 V (1 at 2.92, 4 at 3.04 and 1 at 3.12 Å)", "Mo": "8 V at 2.60 Å, 2 Rh at 3.02 Å and 4 Mo at 3.04 Å", "Rh": "8 V at 2.66 Å, 2 Mo at 3.02 Å and 4 Rh at 3.04 Å"}, "lowest_mixture_of_other_formulas": [{"formula": "V6Mo5Rh", "space_group": "Immm", "share_of_atoms": 0.6, "formation_energy_eV_per_atom": -0.216, "structure_is_from": "Alexandria"}, {"formula": "VRh", "space_group": "Cmmm", "share_of_atoms": 0.4, "formation_energy_eV_per_atom": -0.442, "structure_is_from": "the Materials Project"}], "energy_above_that_mixture_meV_per_atom": 46}, "structure": {"cell": {"a": 3.039, "c": 6.046}, "sites": [["V", "2g", 0, 0, 0.2419], ["Mo", "1c", 0.5, 0.5, 0], ["Rh", "1d", 0.5, 0.5, 0.5]], "relaxed_in": "r²SCAN", "before_relaxation": {"source": "a calculated one from the Alexandria database", "space_group": "P4/mmm", "cell": {"a": 3.056, "c": 6.088}, "sites": [["V", "2g", 0, 0, 0.2399], ["Mo", "1c", 0.5, 0.5, 0], ["Rh", "1d", 0.5, 0.5, 0.5]]}}, "notes_on_the_results": {"notes": ["The magnetic order is undecided, since the lowest states are too close to rank with confidence. DFT often gives a metal weak moments that the real one lacks, so this one's may not be real."]}, "run_times": {"relaxation_and_ground_state": ["The learned potential PET-OMat, first guess at the structure, which DFT may not use (4 atoms): 7 s on 4 vCPUs (AMD EPYC).", "r²SCAN single point, 10 runs: from 5 s (4 atoms, 192 k-points, spin-polarised) to 17 s (8 atoms, 392 k-points, spin-polarised, light settings) on 4 vCPUs, summing to 96 s.", "r²SCAN single point (8 atoms, 400 k-points, spin-polarised, light settings): 6 s on 16 vCPUs (AMD EPYC).", "r²SCAN relaxation, 3 runs (4 atoms, 648 k-points): from 6 s (5 steps) to 13 s (spin-polarised, 4 steps) on 4 vCPUs (AMD EPYC), summing to 32 s.", "r²SCAN relaxation, 2 runs (4 atoms, 3,872 k-points, 5 steps): 15 s and 18 s (spin-polarised) on 16 vCPUs (AMD EPYC).", "r²SCAN single point, 5 runs (8 atoms, spin-polarised, light settings): from 31 s to 1.7 min (both of those: 400 k-points) on 4 vCPUs, summing to 5.7 min.", "r²SCAN single point (8 atoms, 400 k-points, spin-polarised, light settings): 27 s on 16 vCPUs (AMD EPYC).", "r²SCAN single point with band energies (4 atoms, 3,872 k-points, bands at 337 k-points, spin-polarised): 15 s on 16 vCPUs (AMD EPYC).", "Together these used 53 vCPU-minutes."]}}